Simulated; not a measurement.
{"formula": "Sr2MnMoO6", "space_group": "P2_1/c", "property": "magnetic ground state among collinear orders", "method": {"name": "r²SCAN+U (U = 1.7 eV on Mn and 2.7 eV on Mo)", "program": "dft", "known_error": "On oxides and halides with a U in our tests, it told rightly whether a magnet has a net moment or is an antiferromagnet in 158 of 184, missed measured ordered moments by 0.3 μB on average, and gave an order to 10 of 11 that really have none."}, "notes": ["The moments are spins alone, and a site's is that within a sphere whose radius is about 0.4 of its atom's shortest bond.", "In our tests on oxides of divalent Mn or Ni, the gap in r²SCAN with a U was mostly too narrow, by up to 1.8 eV."], "caution": "Some of these results are doubtful; see the notes after them.", "values": {"magnetic_order": "antiferromagnetic", "kind_of_order_is_decided_in_this_method": true, "net_moment_μB_per_formula_unit": 0.0, "site_moments_μB": {"Mn": [4.16, -4.16]}, "list_of_orders": [{"order": "the ground state's order (spins opposed in half of the Mn–Mn pairs at 5.66 Å)", "energy_meV_per_magnetic_atom": -13.9}, {"order": "spins opposed in 2/3 of the Mn–Mn pairs at 5.66 Å", "energy_meV_per_magnetic_atom": -10.6}, {"order": "spins opposed in 1/3 of the Mn–Mn pairs at 5.66 Å", "energy_meV_per_magnetic_atom": -7.5}, {"order": "parallel spins", "energy_meV_per_magnetic_atom": 0}]}, "structure": {"cell": {"a": 5.662, "b": 5.676, "c": 9.788, "beta": 125.23}, "sites": [["Sr", "4e", 0.2542, 0.0281, 0.7495], ["Mn", "2a", 0, 0, 0], ["Mo", "2d", 0.5, 0, 0.5], ["O", "4e", 0.2011, 0.0127, 0.2642], ["O", "4e", 0.2655, 0.7046, 0.0321], ["O", "4e", 0.3317, 0.2316, 0.0339]], "relaxed_in": "r²SCAN+U (U = 1.7 eV on Mn and 2.7 eV on Mo)", "starting_structure": "a measured one from the Crystallography Open Database"}, "measured": ["The measured magnetic order of its Mn atoms is antiferromagnetic (quoted by Park et al., Journal of Magnetics, 2007).", "A real order can be non-collinear, or repeat over a longer distance than any of the few arrangements that are calculated."], "ground_state": {"method": "r²SCAN+U", "program": "dft", "energy_above_hull_meV_per_atom": 0}, "notes_on_the_results": {"notes": ["By their coarse meshes of k-points, the list's energies can be several meV off.", "Spins are opposed in half of the Mn–Mn pairs at 5.66 Å and in all at 8.00 Å. The spins form alternating (100) layers, 4.6 Å apart.", "This is the lowest state found from eight collinear starts. The list's distances and energies, per Mn, are from rougher runs with fewer k-points, on the structure relaxed from parallel spins. With the full k-points, and relaxed only where that promised a gain, this state lies 14.0 meV per Mn below parallel spins."]}}